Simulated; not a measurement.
{"formula": "Ba2SrMoO6", "space_group": "C2/m", "property": "phonon spectrum", "method": {"name": "harmonic phonons by finite displacements in r²SCAN", "program": "Our DFT code for the forces and phonopy 4.13 for the interpolation, with our own scripts for the force constants and sums", "known_error": "In our tests of r²SCAN, 11 of 136 crystals with a measured structure had an imaginary mode, and in 7 crystals whose lowest mode was at 20i to 73i cm⁻¹, VASP's lay within 9 cm⁻¹ of it."}, "notes": ["The force constants are from frozen waves at 6 distinct wavevectors, on a superlattice that is at least 12 Å across.", "The LO–TO splitting is from Born charges and ε∞ found by perturbation theory in our DFT code with r²SCAN.", "The zone's boundary is listed only where a wave doubles the cell.", "The dispersion's lines are in the reciprocal axes of the conventional cell, and run from Γ up to the wave that doubles the primitive cell. A point with * is interpolated, which is least sure for the lowest branches, and can make a real mode imaginary. At ζ = 0 the longitudinal modes have their shift for that direction. A mode with * that lies below the lowest calculated one may be the interpolation's own error.", "A negative frequency is an imaginary one.", "Wavevectors q are in the reciprocal axes of the conventional cell.", "The remaining notes are on the crystal's structure and ground state.", "The gap in r²SCAN is typically 20 to 30% too narrow, by our tests."], "caution": "Some of these results are doubtful; see the notes after them.", "structure": {"cell": {"a": 10.422, "b": 6.023, "c": 6.133, "beta": 124.99}, "sites": [["Ba", "4i", 0.2476, 0, 0.7404], ["Sr", "2a", 0, 0, 0], ["Mo", "2d", 0, 0.5, 0.5], ["O", "4i", 0.2818, 0, 0.209], ["O", "8j", 0.0407, 0.2747, 0.3238]], "relaxed_in": "r²SCAN", "starting_structure": "a calculated one from the Alexandria database"}, "values": {"has_imaginary_modes": true, "most_imaginary_frequency_cm-1": -23, "most_imaginary_at": "q = (1, 0, 0)", "highest_frequency_cm-1": 783, "optical_frequencies_at_gamma_cm-1": [60, 75, 89, 98, 107, 108, 108, 127, 154, 168, 170, 190, 193, 213, 255, 308, 320, 326, 392, 399, 415, 525, 527, 537, 537, 543, 782], "frequencies_at_zone_boundary_cm-1": {"q = (1, 0, 0)": [-23, 48, 54, 79, 82, 100, 108, 109, 114, 119, 131, 158, 184, 192, 197, 203, 241, 243, 339, 358, 373, 395, 414, 440, 524, 532, 536, 578, 641, 777], "q = (0, 0, 1/2)": [41, 49, 55, 64, 77, 81, 87, 110, 133, 137, 163, 169, 176, 177, 183, 201, 224, 255, 320, 327, 381, 390, 416, 441, 529, 534, 543, 543, 698, 776], "q = (1/2, 1/2, 0)": [41, 58, 72, 72, 82, 84, 103, 121, 135, 150, 161, 167, 177, 186, 203, 210, 229, 242, 329, 339, 383, 396, 401, 426, 529, 533, 539, 546, 702, 774], "q = (1, 0, 1/2)": [49, 60, 64, 65, 66, 81, 84, 123, 125, 149, 164, 172, 173, 177, 181, 204, 229, 246, 318, 334, 384, 399, 420, 435, 533, 534, 534, 540, 702, 775], "q = (1/2, 1/2, 1/2)": [57, 62, 68, 71, 76, 89, 96, 101, 119, 121, 166, 169, 172, 190, 192, 198, 228, 247, 345, 350, 378, 386, 418, 435, 525, 527, 545, 566, 647, 776]}, "dispersion_cm-1": {"(ζ, 0, 0)": {"ζ = 0": [0, 0, 0, 60, 75, 89, 98, 107, 108, 125, 130, 154, 170, 190, 191, 213, 221, 256, 308, 326, 392, 396, 399, 415, 527, 537, 537, 542, 694, 782], "ζ = 1/2*": [-30, 41, 59, 82, 84, 92, 95, 102, 120, 125, 146, 164, 182, 184, 196, 203, 227, 249, 321, 339, 385, 404, 406, 423, 528, 541, 545, 551, 685, 782], "ζ = 7/12*": [-32, 46, 58, 80, 86, 97, 98, 101, 121, 123, 152, 164, 174, 187, 195, 203, 231, 248, 325, 343, 383, 402, 409, 428, 527, 540, 544, 554, 679, 781], "ζ = 1": [-23, 48, 54, 79, 82, 100, 108, 109, 114, 119, 131, 158, 184, 192, 197, 203, 241, 243, 339, 358, 373, 395, 414, 440, 524, 532, 536, 578, 641, 777]}, "(0, ζ, 0)": {"ζ = 0": [0, 0, 0, 60, 75, 98, 107, 108, 108, 121, 127, 159, 168, 190, 193, 197, 235, 255, 320, 327, 382, 392, 399, 415, 525, 537, 537, 543, 692, 782], "ζ = 1/2*": [50, 52, 67, 70, 82, 96, 98, 114, 135, 139, 150, 177, 177, 185, 196, 210, 233, 242, 331, 341, 366, 401, 412, 423, 520, 529, 533, 554, 684, 772], "ζ = 1": [-23, 48, 54, 79, 82, 100, 108, 109, 114, 119, 131, 158, 184, 192, 197, 203, 241, 243, 339, 358, 373, 395, 414, 440, 524, 532, 536, 578, 641, 777]}, "(0, 0, ζ)": {"ζ = 0": [0, 0, 0, 60, 75, 89, 98, 107, 108, 109, 136, 154, 170, 171, 190, 213, 235, 256, 308, 323, 392, 399, 405, 415, 527, 535, 537, 537, 697, 782], "ζ = 1/12*": [-2, 17, 29, 62, 78, 90, 97, 106, 108, 110, 133, 155, 171, 171, 189, 214, 235, 255, 308, 323, 392, 399, 406, 417, 525, 535, 538, 539, 697, 781], "ζ = 1/4*": [17, 46, 66, 68, 86, 88, 93, 101, 115, 120, 129, 159, 170, 177, 188, 220, 228, 254, 311, 324, 388, 395, 410, 429, 522, 537, 541, 541, 698, 780], "ζ = 1/2": [41, 49, 55, 64, 77, 81, 87, 110, 133, 137, 163, 169, 176, 177, 183, 201, 224, 255, 320, 327, 381, 390, 416, 441, 529, 534, 543, 543, 698, 776]}}, "density_of_states": {"bin_width_cm-1": 40, "percent_of_modes": [1, 14, 11, 10, 14, 6, 3, 1, 6, 6, 7, 0, 0, 13, 1, 0, 1, 2, 0, 3], "percent_imaginary": 0.2}, "mean_frequency_cm-1": null, "zero_point_energy_meV_per_atom": null, "vibrational_entropy_J_per_K_mol_atoms": null, "isochoric_heat_capacity_J_per_K_mol_atoms": null}, "ground_state": {"method": "r²SCAN", "program": "our DFT code", "energy_above_hull_meV_per_atom": 0, "magnetic_order": "none"}, "notes_on_the_results": {"notes": ["There are imaginary modes at 1 of the 6 wavevectors that were calculated. The lowest calculated mode is 23i cm⁻¹ at the zone-boundary point q = (1, 0, 0). It has 60% of its kinetic energy on Ba and 40% on O, and moves the atoms mostly along b. O moves furthest. So the crystal would probably distort at 0 K, unless zero-point motion prevents it. Heat can make such a structure stable, which harmonic phonons can't show.", "The optical frequencies at Γ are without the shift of the longitudinal modes, which takes none above the highest.", "The sums over the modes don't count as values, since they need every mode to be real. With every imaginary mode, which is 0.2% of all, taken as a real one of the same size, the sums over the zone give a mean frequency of 277 cm⁻¹, a zero-point energy of 51.5 meV per atom, and at 298 K an entropy of 27.5 and a heat capacity of 20.8 J/(K·mol of atoms). The lowest gap in the spectrum runs from 257 to 307 cm⁻¹."]}, "run_times": {"this_property": ["Our DFT code, r²SCAN single point, 23 runs (10 atoms, 128 k-points): 21 to 37 s each on 4 vCPUs (AMD EPYC), summing to 10 min.", "Our DFT code, r²SCAN single point, 62 runs (20 atoms, 64 k-points): 11 to 19 s each on 16 vCPUs (AMD EPYC), summing to 14 min.", "Our DFT code, r²SCAN DFPT permittivity and Born charges with their ground state (10 atoms, 105 k-points, further k-points of its own for the field's response): 18 s on 16 vCPUs (AMD EPYC).", "phonopy, phonon spectrum and thermal properties from given force constants (10 atoms): 5 s on 4 vCPUs (AMD EPYC).", "phonopy, phonon density of states from given force constants (10 atoms): 3 s on 4 vCPUs (AMD EPYC).", "phonopy, phonon dispersion from given force constants (10 atoms): 2 s on 4 vCPUs (AMD EPYC).", "Together these used 4.6 vCPU-hours."]}}